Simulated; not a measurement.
{"formula": "SrIr2Sn2", "space_group": "P4/nmm", "property": "optical response and colour of a metal", "method": {"name": "r²SCAN", "program": "dft", "known_error": "In our tests on 21 metals, its reflectance near 633 nm missed the measured one by 4 percentage points in the median, but by 19 to 28 in copper, TiN and AuAl₂, and in an earlier test by 38 in VN."}, "notes": ["The spectrum is that of independent particles, without local fields or spin–orbit coupling. The free electrons' damping isn't calculated, but taken as 0.1 eV. The transitions between bands are smeared by 0.1 eV, and their lifetimes, which would smooth peaks and dips, are left out.", "A reflectance is a flat surface's at normal incidence, and the colour is that of its mirror reflection in daylight. They and ε are means over polarisations. The film is free-standing and has that mean ε, and the sunlight is AM1.5G. The sphere is far smaller than the wavelength, and a value for a range is a mean over photon energy.", "The lowest plasmon is taken as the first energy at which ε₁ rises through zero with an ε₂ under 2, or under 5 if that zero is sharp. The strongest peak of energy loss can lie far higher. Over 8 eV ε₁ often grazes zero, so the plasmon can be many eV wide, and another zero could have counted. Its energy hasn't been tested against measurement."], "caution": "The crystal's structure or ground state is in some doubt; see the notes after the results.", "values": {"unscreened_plasma_energy_of_free_electrons_eV": 3.61, "least_unscreened_plasma_energy_over_polarisations_eV": 2.13, "polarisation_of_plasmon_and_onset": "across c", "lowest_plasmon_eV": 12.61, "interband_onset_eV": null, "reflectance_percent": {"450 nm": 47, "550 nm": 54, "633 nm": 57, "650 nm": 59}, "permittivity_at_633_nm": {"ε1": -4.5, "ε2": 15}, "interband_ε2": {"0.5 eV": 58, "0.75 eV": 54, "1 eV": 37, "1.25 eV": 30, "1.5 eV": 25, "2 eV": 14, "3 eV": 8.2, "5 eV": 5.8}, "plasmonic_quality_−ε1/ε2_at_633_nm": 0.31, "colour_CIELAB": {"L*": 79, "a*": -1, "b*": 7, "C*": 7}, "sunlight_absorbed_by_an_opaque_piece_percent": 40, "daylight_through_a_10_nm_film_percent": 32, "width_of_hyperbolic_range_eV": 0.0, "absorption_of_a_small_sphere_in_water_um2_per_um3": {"400 to 700 nm": 24, "700 to 1350 nm": 5.2}, "mean_interband_ε2_from_800_to_2500_nm": 41}, "structure": {"origin_choice": 2, "cell": {"a": 4.506, "c": 10.946}, "sites": [["Sr", "2c", 0.25, 0.25, 0.2436], ["Ir", "2a", 0.75, 0.25, 0], ["Ir", "2c", 0.25, 0.25, 0.6304], ["Sn", "2b", 0.75, 0.25, 0.5], ["Sn", "2c", 0.25, 0.25, 0.8725]], "relaxed_in": "r²SCAN", "starting_structure": "a calculated one from the Open Quantum Materials Database"}, "ground_state": {"method": "r²SCAN", "program": "dft", "energy_above_hull_meV_per_atom": 0, "magnetic_order": "none"}, "notes_on_the_results": {"notes": ["The free electrons' plasma energy is 3.61 eV (4.2 across c and 2.1 along c). The plasmon is given for light polarised across c, where the crystal conducts best. That polarisation's ε₁ first rises through zero at 4.10 eV, but with an ε₂ of 4.9 that is too damped to count as a plasmon. With such a loss a zero counts only if its width is under a fifth of its energy, and this one's width is 1.87 eV. The lowest zero that is sharp, or has little loss, is the plasmon at 12.61 eV.", "Up to 8 eV, the mean ε₂ of the transitions between bands has a local peak of 6.6 at 6.3 eV. For light polarised across c, the ε₂ of the transitions between bands is already over 1 at 0.3 eV, the lowest energy that is looked at, so no onset is given. A clear window, in which it stays under 1 just above the plasmon, is looked for only where the plasmon lies under 5 eV.", "At 633 nm, depending on the polarisation, it reflects 55% across c and 60% along c, a contrast of 5 points.", "Between 0.5 and 5 eV, a small sphere of it in water absorbs with its most prominent peak at 3.84 eV, where its cross-section for each volume is 58 μm² per μm³ and ε is −1.4 + 5.6i for the polarisation that absorbs most. The sphere's plasmon needs ε₁ near −3.5 and a small ε₂.", "From 0.3 eV, the lowest energy that is looked at, to 0.87 eV, ε₁ is negative for one polarisation and positive for another, and that is the widest of several such stretches. But to count as hyperbolic it has to be larger in size than ε₂ in both, and no such range is 0.05 eV wide. Within that stretch it comes nearest at 0.34 eV, where ε is −87 + 85i across c and 43 + 91i along c.", "The remaining notes are on the crystal's structure and ground state.", "Learned potentials relaxed some other structures of this formula and put them higher, and DFT didn't calculate them, so one may still be lower."]}, "run_times": {"this_property": ["r²SCAN single point with independent-particle optics (10 atoms, 256 k-points, 128-point k-mesh for the optics, 169 bands, k·p interpolation between the k-points): 2.5 min on 4 vCPUs (AMD EPYC)."]}}